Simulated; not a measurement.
{"formula": "Y3PtZn3", "space_group": "Imm2", "property": "electric field gradients and quadrupole couplings", "method": {"name": "r²SCAN", "program": "dft", "known_error": "These runs use the DFT code's usual PAW data, as the ground state did."}, "notes": ["The gradients are for atoms at rest. Vzz is the tensor's principal value of largest size. A coupling is the size of eQVzz/h, for the isotope's tabulated quadrupole moment Q (Stone, IAEA, INDC(NDS)-0833, 2021). A site's number counts its element's sites in the structure's order.", "Spin–orbit coupling is left out, which can move the gradients at and beside Pt. In our tests it moved some heavy elements' by next to nothing, and Bi's in Bi₂Se₃ by over half.", "We haven't compared a gradient at Pt with measurement, so the known error doesn't cover it.", "The gradients are those of the magnetic state, whose order, uneven filling of the orbitals or slight distortion can give a site a gradient or an asymmetry that the structure's symmetry forbids. Where it makes a site's atoms differ, the largest is given. An NQR line leaves out the hyperfine field of that order, which would split it."], "caution": "Some of these results are doubtful; see the notes after them.", "structure": {"cell": {"a": 3.754, "b": 4.362, "c": 18.868}, "sites": [["Y", "2a", 0, 0, 0], ["Y", "2a", 0, 0, 0.3743], ["Y", "2b", 0, 0.5, 0.176], ["Pt", "2b", 0, 0.5, 0.6167], ["Zn", "2a", 0, 0, 0.5409], ["Zn", "2a", 0, 0, 0.8226], ["Zn", "2b", 0, 0.5, 0.7508]], "relaxed_in": "r²SCAN", "starting_structure": "a guess, made by putting other elements into a known structure and scaling its cell"}, "values": {"sites": {"Y1": {"Vzz_1e21_V_per_m2": -3.24, "asymmetry": 0.84}, "Y2": {"Vzz_1e21_V_per_m2": -2.39, "asymmetry": 0.62}, "Y3": {"Vzz_1e21_V_per_m2": 4.35, "asymmetry": 0.15}, "Pt": {"Vzz_1e21_V_per_m2": 34.9, "asymmetry": 0.03, "Vzz_axis": "along a"}, "Zn1": {"Vzz_1e21_V_per_m2": 8.0, "asymmetry": 0.35, "isotope": "67Zn", "quadrupole_coupling_size_MHz": 23.6, "highest_NQR_line_MHz": 6.92}, "Zn2": {"Vzz_1e21_V_per_m2": 6.41, "asymmetry": 0.56, "isotope": "67Zn", "quadrupole_coupling_size_MHz": 18.9, "highest_NQR_line_MHz": 5.38}, "Zn3": {"Vzz_1e21_V_per_m2": 8.59, "asymmetry": 0.57, "isotope": "67Zn", "quadrupole_coupling_size_MHz": 25.3, "highest_NQR_line_MHz": 7.2}}}, "ground_state": {"method": "r²SCAN", "program": "dft", "energy_above_hull_meV_per_atom": 63, "magnetic_order": "ferromagnetic", "kind_of_order_is_decided_in_this_method": false}, "notes_on_the_results": {"notes": ["By Löwdin's projections in the DFT code, Pt's d orbitals hold 9.12 electrons, and dxy + dx²−y² − (dxz + dyz)/2 − dz² is −0.02, with z along the axis of Vzz. These counts move charge from anions to cations, so they compare only between sites with like neighbours, and to about 0.03 electron. A positive imbalance makes Vzz more positive, but uneven p orbitals, which aren't counted, often outweigh it.", "The gradient at Pt is what is left of large parts that cancel.", "At Y1, Y2, Y3, Zn1, Zn2 and Zn3, a coarser mesh of k-points may change the gradient by up to a quarter, or by 0.04 × 10²¹ V/m² where it is small.", "Where the asymmetry is near 1, Vzz's sign and axis say little.", "The remaining notes are on the crystal's structure and ground state.", "The magnetic order is undecided, since a rougher run with opposed spins, which are slight within the atomic spheres, ended near or below parallel spins and wasn't followed up. DFT often gives a metal weak moments that the real one lacks, so this one's may not be real."]}, "run_times": {"this_property": ["r²SCAN single point with electric field gradients (7 atoms, 3,072 k-points, spin-polarised): 2.8 min on 16 vCPUs (Intel Xeon).", "r²SCAN single point with electric field gradients on a coarser k-mesh as a check (7 atoms, 1,296 k-points, spin-polarised): 4.2 min on 4 vCPUs (Intel Xeon).", "r²SCAN single point (7 atoms, 560 k-points, spin-polarised): 59 s on 16 vCPUs (AMD EPYC).", "Together these used 77 vCPU-minutes."]}}